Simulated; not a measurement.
{"material": "amorphous Hf₀.₉Tm₀.₁O₁.₉₅ on 4H-SiC", "family": "amorphous insulators on GaN and silicon carbide", "design": {"channel": "4H-SiC", "host": "Hf", "guest": "Tm", "share": 0.1, "nitrogen": 0}, "what": "one periodic stack of amorphous Hf₀.₉Tm₀.₁O₁.₉₅ and 4H-SiC(0001), with two interfaces", "formula": "Hf32Tm4C120H24O82Si120", "method": "Quenched from the melt with the learned potential PET-MAD, and partly relaxed in r²SCAN (our DFT code) with the channel's inner planes held. The barriers use this stack's line-up, HSE06 edges for the channel, and dielectric-dependent PBE0 edges for the vibrating glass. The channel is two mirrored halves, whose backs are capped with hydrogen and face each other across a gap.", "check_against_measurements": {"summary": "Barriers for holes were compared with 18 photoemission values from three groups, mostly of simple oxides on GaN. A change of insulator within one group's values was 0.63 eV off, against 1.03 eV for predicting no change, but among the metal oxides alone it was hardly better than predicting no change. Barriers for electrons failed the same check (1.6 eV off, no better than no change), and oxynitrides, the interface's own dipole and the other properties are unchecked.", "properties": {"barrier for holes": {"bar": "missed, with an error in a change of 0.63 eV, where 0.5 was allowed and predicting no change gives 1.03", "least_change_taken_as_resolved": "0.65 eV"}}, "failed": {"barrier for electrons": "an error in a change of 1.63 eV, against a bar of 0.50 and 1.60 for predicting no change"}}, "known_limit": "Against 12 measured cases on GaN and SiC, ten of this method's conduction edges were within about 0.8 eV, as often high as low. MgO's was about 3 eV too low, and that of an oxide of Al and Ti 1.5 eV too high. So a change in the barrier for electrons between insulators was no better than predicting none. Where our DFT code holds a lanthanide's 4f shell in the core, it uses pslibrary's PAW files with an added f projector. That projector was set by agreement with VASP, so a repeat in VASP isn't wholly independent.", "caveats": ["The learned potential treated Tm as Lu. DFT has Tm with its 4f shell in the core, so the edges leave out any 4f levels.", "By our own rule, a cell is partly crystallised if its cations' strongest Bragg peak is over half a perfect crystal's. Glassy ones have 0.15 to 0.4 of it, and some lie between.", "The hybrid's gaps of these glasses can miss those of real films by about 2 eV either way. Silica's is 9.9 eV against a measured 8.9 (Afanas'ev and Stesmans, 2000), and MgO's barriers on GaN are 2.3 eV for holes and 0.1 for electrons, against a measured 1.2 and 2.8 (Supardan and colleagues, 2019)."], "against_photoemission": "This very pair wasn't compared. In the check's HfO₂ on 4H-SiC, the insulator's conduction edge over the channel's valence edge is 0.23 eV above one group's measured value, and the barrier for holes is 0.57 eV above one group's measured value. This design may miss by another amount.", "quench_ps": 13.8, "partly_crystallised": false, "strongest_bragg_peak_of_the_cations": 0.31, "barriers_ev": {"electrons": 0.689, "holes": 2.299}, "r2scan_gap_at_one_k_point_ev": 2.914, "largest_force_left_ev_angstrom": 0.116, "structure_from_learned_potential": {"lattice_angstrom": [[9.228, 5.328, 0.0], [-9.228, 5.328, 0.0], [0.0, 0.0, 44.67]], "sites_fractional": [["Si", 0.9938, 0.4929, 0.6147], ["Si", 0.1637, 0.8299, 0.614], ["Si", 0.003, 0.9999, 0.6137], ["Si", 0.1676, 0.3305, 0.6133], ["Si", 0.3246, 0.6601, 0.615], ["Si", 0.3337, 0.1648, 0.612], ["Si", 0.5, 0.5006, 0.6131], ["Si", 0.6642, 0.8275, 0.6112], ["Si", 0.4975, 0.9913, 0.6149], ["Si", 0.6627, 0.3334, 0.6143], ["Si", 0.83, 0.6654, 0.614], ["Si", 0.8294, 0.1642, 0.6145], ["C", 0.1604, 0.6614, 0.6002], ["C", 0.3325, 0.9953, 0.6001], ["C", 0.1665, 0.1657, 0.5987], ["C", 0.3313, 0.4987, 0.6], ["C", 0.494, 0.8258, 0.5994], ["C", 0.4994, 0.3333, 0.5991], ["C", 0.6662, 0.6634, 0.5982], ["C", 0.8337, 0.0002, 0.6], ["C", 0.6627, 0.1641, 0.6009], ["C", 0.8312, 0.498, 0.6003], ["C", 0.9982, 0.831, 0.5998], ["C", 0.998, 0.3293, 0.6004], ["Si", 0.1653, 0.6656, 0.5576], ["Si", 0.3333, 0.9988, 0.5575], ["Si", 0.1664, 0.1666, 0.5569], ["Si", 0.3331, 0.5002, 0.5574], ["Si", 0.4981, 0.8316, 0.5573], ["Si", 0.5003, 0.3336, 0.557], ["Si", 0.6667, 0.6659, 0.5566], ["Si", 0.8339, 0.0008, 0.5574], ["Si", 0.6657, 0.1661, 0.5578], ["Si", 0.8331, 0.4999, 0.5576], ["Si", 0.9996, 0.8328, 0.5574], ["Si", 0.9994, 0.3325, 0.5575], ["C", 0.1667, 0.5, 0.5431], ["C", 0.3333, 0.8333, 0.5431], ["C", 0.1667, 1.0, 0.5431], ["C", 0.3333, 0.3333, 0.5431], ["C", 0.5, 0.6667, 0.5431], ["C", 0.5, 0.1667, 0.5431], ["C", 0.6667, 0.5, 0.5431], ["C", 0.8333, 0.8333, 0.5431], ["C", 0.6667, 1.0, 0.5431], ["C", 0.8333, 0.3333, 0.5431], ["C", 0.0, 0.6667, 0.5431], ["C", 0.0, 0.1667, 0.5431], ["Si", 0.1667, 0.5, 0.5008], ["Si", 0.3333, 0.8333, 0.5008], ["Si", 0.1667, 1.0, 0.5008], ["Si", 0.3333, 0.3333, 0.5008], ["Si", 0.5, 0.6667, 0.5008], ["Si", 0.5, 0.1667, 0.5008], ["Si", 0.6667, 0.5, 0.5008], ["Si", 0.8333, 0.8333, 0.5008], ["Si", 0.6667, 1.0, 0.5008], ["Si", 0.8333, 0.3333, 0.5008], ["Si", 0.0, 0.6667, 0.5008], ["Si", 0.0, 0.1667, 0.5008], ["C", 0.1667, 0.6667, 0.4866], ["C", 0.3333, 0.0, 0.4866], ["C", 0.1667, 0.1667, 0.4866], ["C", 0.3333, 0.5, 0.4866], ["C", 0.5, 0.8333, 0.4866], ["C", 0.5, 0.3333, 0.4866], ["C", 0.6667, 0.6667, 0.4866], ["C", 0.8333, 0.0, 0.4866], ["C", 0.6667, 0.1667, 0.4866], ["C", 0.8333, 0.5, 0.4866], ["C", 0.0, 0.8333, 0.4866], ["C", 0.0, 0.3333, 0.4866], ["Si", 0.1667, 0.6667, 0.4444], ["Si", 0.3333, 0.0, 0.4444], ["Si", 0.1667, 0.1667, 0.4444], ["Si", 0.3333, 0.5, 0.4444], ["Si", 0.5, 0.8333, 0.4444], ["Si", 0.5, 0.3333, 0.4444], ["Si", 0.6667, 0.6667, 0.4444], ["Si", 0.8333, 0.0, 0.4444], ["Si", 0.6667, 0.1667, 0.4444], ["Si", 0.8333, 0.5, 0.4444], ["Si", 0.0, 0.8333, 0.4444], ["Si", 0.0, 0.3333, 0.4444], ["C", 1.0, 0.5, 0.4304], ["C", 0.1667, 0.8333, 0.4304], ["C", 0.0, 0.0, 0.4304], ["C", 0.1667, 0.3333, 0.4304], ["C", 0.3333, 0.6667, 0.4304], ["C", 0.3333, 0.1667, 0.4304], ["C", 0.5, 0.5, 0.4304], ["C", 0.6667, 0.8333, 0.4304], ["C", 0.5, 1.0, 0.4304], ["C", 0.6667, 0.3333, 0.4304], ["C", 0.8333, 0.6667, 0.4304], ["C", 0.8333, 0.1667, 0.4304], ["Si", 1.0, 0.5, 0.388], ["Si", 0.1667, 0.8333, 0.388], ["Si", 0.0, 0.0, 0.388], ["Si", 0.1667, 0.3333, 0.388], ["Si", 0.3333, 0.6667, 0.388], ["Si", 0.3333, 0.1667, 0.388], ["Si", 0.5, 0.5, 0.388], ["Si", 0.6667, 0.8333, 0.388], ["Si", 0.5, 1.0, 0.388], ["Si", 0.6667, 0.3333, 0.388], ["Si", 0.8333, 0.6667, 0.388], ["Si", 0.8333, 0.1667, 0.388], ["C", 0.1667, 0.6667, 0.3739], ["C", 0.3333, 0.0, 0.3739], ["C", 0.1667, 0.1667, 0.3739], ["C", 0.3333, 0.5, 0.3739], ["C", 0.5, 0.8333, 0.3739], ["C", 0.5, 0.3333, 0.3739], ["C", 0.6667, 0.6667, 0.3739], ["C", 0.8333, 0.0, 0.3739], ["C", 0.6667, 0.1667, 0.3739], ["C", 0.8333, 0.5, 0.3739], ["C", 0.0, 0.8333, 0.3739], ["C", 0.0, 0.3333, 0.3739], ["H", 0.1667, 0.6667, 0.3499], ["H", 0.3333, 0.0, 0.3499], ["H", 0.1667, 0.1667, 0.3499], ["H", 0.3333, 0.5, 0.3499], ["H", 0.5, 0.8333, 0.3499], ["H", 0.5, 0.3333, 0.3499], ["H", 0.6667, 0.6667, 0.3499], ["H", 0.8333, 0.0, 0.3499], ["H", 0.6667, 0.1667, 0.3499], ["H", 0.8333, 0.5, 0.3499], ["H", 0.0, 0.8333, 0.3499], ["H", 0.0, 0.3333, 0.3499], ["Si", 0.9994, 0.5068, 0.9996], ["Si", 0.1676, 0.8386, 0.9995], ["Si", 0.999, 0.002, 0.9988], ["Si", 0.1645, 0.3401, 0.9983], ["Si", 0.3338, 0.6706, 0.9999], ["Si", 0.333, 0.1701, 0.9976], ["Si", 0.4969, 0.5012, 0.9994], ["Si", 0.6672, 0.8348, 0.0001], ["Si", 0.5018, 0.0028, 0.0007], ["Si", 0.6677, 0.3369, 0.0001], ["Si", 0.8308, 0.67, 0.9999], ["Si", 0.8377, 0.1719, 0.0021], ["C", 0.1683, 0.6725, 0.0136], ["C", 0.3345, 0.0048, 0.0131], ["C", 0.1663, 0.1707, 0.012], ["C", 0.3324, 0.5032, 0.0135], ["C", 0.501, 0.8357, 0.0141], ["C", 0.4982, 0.3348, 0.0134], ["C", 0.6634, 0.6674, 0.0139], ["C", 0.8337, 0.0011, 0.0141], ["C", 0.6677, 0.1694, 0.0142], ["C", 0.8322, 0.504, 0.014], ["C", 0.0005, 0.8363, 0.0134], ["C", 0.0013, 0.3396, 0.0146], ["Si", 0.1669, 0.6678, 0.0561], ["Si", 0.3334, 0.0011, 0.056], ["Si", 0.1668, 0.1675, 0.0554], ["Si", 0.333, 0.5004, 0.056], ["Si", 0.5001, 0.8334, 0.0564], ["Si", 0.4993, 0.3334, 0.0559], ["Si", 0.6657, 0.6664, 0.0563], ["Si", 0.8336, 0.9998, 0.0564], ["Si", 0.6667, 0.1672, 0.0565], ["Si", 0.8331, 0.5007, 0.0562], ["Si", 0.0003, 0.8338, 0.056], ["Si", 0.0007, 0.3347, 0.0564], ["C", 0.1667, 0.5, 0.0703], ["C", 0.3333, 0.8333, 0.0703], ["C", 0.1667, 1.0, 0.0703], ["C", 0.3333, 0.3333, 0.0703], ["C", 0.5, 0.6667, 0.0703], ["C", 0.5, 0.1667, 0.0703], ["C", 0.6667, 0.5, 0.0703], ["C", 0.8333, 0.8333, 0.0703], ["C", 0.6667, 1.0, 0.0703], ["C", 0.8333, 0.3333, 0.0703], ["C", 0.0, 0.6667, 0.0703], ["C", 0.0, 0.1667, 0.0703], ["Si", 0.1667, 0.5, 0.1127], ["Si", 0.3333, 0.8333, 0.1127], ["Si", 0.1667, 1.0, 0.1127], ["Si", 0.3333, 0.3333, 0.1127], ["Si", 0.5, 0.6667, 0.1127], ["Si", 0.5, 0.1667, 0.1127], ["Si", 0.6667, 0.5, 0.1127], ["Si", 0.8333, 0.8333, 0.1127], ["Si", 0.6667, 1.0, 0.1127], ["Si", 0.8333, 0.3333, 0.1127], ["Si", 0.0, 0.6667, 0.1127], ["Si", 0.0, 0.1667, 0.1127], ["C", 0.1667, 0.6667, 0.1269], ["C", 0.3333, 0.0, 0.1269], ["C", 0.1667, 0.1667, 0.1269], ["C", 0.3333, 0.5, 0.1269], ["C", 0.5, 0.8333, 0.1269], ["C", 0.5, 0.3333, 0.1269], ["C", 0.6667, 0.6667, 0.1269], ["C", 0.8333, 0.0, 0.1269], ["C", 0.6667, 0.1667, 0.1269], ["C", 0.8333, 0.5, 0.1269], ["C", 0.0, 0.8333, 0.1269], ["C", 0.0, 0.3333, 0.1269], ["Si", 0.1667, 0.6667, 0.1691], ["Si", 0.3333, 0.0, 0.1691], ["Si", 0.1667, 0.1667, 0.1691], ["Si", 0.3333, 0.5, 0.1691], ["Si", 0.5, 0.8333, 0.1691], ["Si", 0.5, 0.3333, 0.1691], ["Si", 0.6667, 0.6667, 0.1691], ["Si", 0.8333, 0.0, 0.1691], ["Si", 0.6667, 0.1667, 0.1691], ["Si", 0.8333, 0.5, 0.1691], ["Si", 0.0, 0.8333, 0.1691], ["Si", 0.0, 0.3333, 0.1691], ["C", 1.0, 0.5, 0.1831], ["C", 0.1667, 0.8333, 0.1831], ["C", 0.0, 0.0, 0.1831], ["C", 0.1667, 0.3333, 0.1831], ["C", 0.3333, 0.6667, 0.1831], ["C", 0.3333, 0.1667, 0.1831], ["C", 0.5, 0.5, 0.1831], ["C", 0.6667, 0.8333, 0.1831], ["C", 0.5, 1.0, 0.1831], ["C", 0.6667, 0.3333, 0.1831], ["C", 0.8333, 0.6667, 0.1831], ["C", 0.8333, 0.1667, 0.1831], ["Si", 1.0, 0.5, 0.2255], ["Si", 0.1667, 0.8333, 0.2255], ["Si", 0.0, 0.0, 0.2255], ["Si", 0.1667, 0.3333, 0.2255], ["Si", 0.3333, 0.6667, 0.2255], ["Si", 0.3333, 0.1667, 0.2255], ["Si", 0.5, 0.5, 0.2255], ["Si", 0.6667, 0.8333, 0.2255], ["Si", 0.5, 1.0, 0.2255], ["Si", 0.6667, 0.3333, 0.2255], ["Si", 0.8333, 0.6667, 0.2255], ["Si", 0.8333, 0.1667, 0.2255], ["C", 0.1667, 0.6667, 0.2396], ["C", 0.3333, 0.0, 0.2396], ["C", 0.1667, 0.1667, 0.2396], ["C", 0.3333, 0.5, 0.2396], ["C", 0.5, 0.8333, 0.2396], ["C", 0.5, 0.3333, 0.2396], ["C", 0.6667, 0.6667, 0.2396], ["C", 0.8333, 0.0, 0.2396], ["C", 0.6667, 0.1667, 0.2396], ["C", 0.8333, 0.5, 0.2396], ["C", 0.0, 0.8333, 0.2396], ["C", 0.0, 0.3333, 0.2396], ["H", 0.1667, 0.6667, 0.2635], ["H", 0.3333, 0.0, 0.2635], ["H", 0.1667, 0.1667, 0.2635], ["H", 0.3333, 0.5, 0.2635], ["H", 0.5, 0.8333, 0.2635], ["H", 0.5, 0.3333, 0.2635], ["H", 0.6667, 0.6667, 0.2635], ["H", 0.8333, 0.0, 0.2635], ["H", 0.6667, 0.1667, 0.2635], ["H", 0.8333, 0.5, 0.2635], ["H", 0.0, 0.8333, 0.2635], ["H", 0.0, 0.3333, 0.2635], ["Hf", 0.6627, 0.1155, 0.8185], ["O", 0.643, 0.874, 0.7485], ["O", 0.4331, 0.7782, 0.8484], ["O", 0.1753, 0.333, 0.6508], ["O", 0.7817, 0.2091, 0.913], ["O", 0.5578, 0.6626, 0.7833], ["Hf", 0.1364, 0.4685, 0.682], ["Hf", 0.1302, 0.245, 0.749], ["Hf", 0.8738, 0.5482, 0.7395], ["O", 0.5907, 0.6294, 0.7205], ["O", 0.7985, 0.3485, 0.8265], ["O", 0.4422, 0.3443, 0.7898], ["O", 0.5004, 0.9663, 0.6513], ["O", 0.333, 0.4488, 0.7532], ["O", 0.5122, 0.8221, 0.6984], ["O", 0.9986, 0.9966, 0.9619], ["Hf", 0.0639, 0.6824, 0.8848], ["O", 0.3077, 0.6499, 0.7864], ["O", 0.6686, 0.8239, 0.647], ["O", 0.4869, 0.4928, 0.9621], ["O", 0.1606, 0.8252, 0.6513], ["O", 0.9806, 0.4653, 0.652], ["O", 0.2915, 0.6458, 0.6519], ["O", 0.9179, 0.8927, 0.808], ["O", 0.917, 0.4798, 0.8906], ["O", 0.9889, 0.5678, 0.7797], ["O", 0.8006, 0.6253, 0.8182], ["O", 0.1957, 0.9128, 0.7818], ["Hf", 0.6104, 0.875, 0.8747], ["O", 0.1295, 0.0222, 0.7036], ["O", 0.2373, 0.9066, 0.9037], ["Hf", 0.7834, 0.3114, 0.6826], ["O", 0.0917, 0.6696, 0.8367], ["Tm", 0.1347, 0.2637, 0.864], ["O", 0.6408, 0.4142, 0.8605], ["Hf", 0.2617, 0.9734, 0.7339], ["Hf", 0.7456, 0.7385, 0.9289], ["O", 0.6874, 0.4019, 0.7105], ["Hf", 0.4341, 0.6874, 0.7412], ["O", 0.1605, 0.3575, 0.962], ["Hf", 0.1055, 0.9651, 0.9289], ["O", 0.7728, 0.9357, 0.9092], ["O", 0.2956, 0.2218, 0.8433], ["Hf", 0.4916, 0.3403, 0.7439], ["O", 0.8131, 0.1636, 0.6524], ["Hf", 0.9995, 0.7508, 0.7992], ["O", 0.7629, 0.1363, 0.7789], ["O", 0.5061, 0.9924, 0.9634], ["O", 0.8455, 0.1731, 0.9654], ["Hf", 0.6991, 0.7469, 0.8181], ["O", 0.0432, 0.3311, 0.7769], ["O", 0.9486, 0.221, 0.833], ["Hf", 0.795, 0.8267, 0.7356], ["Hf", 0.5523, 0.5295, 0.8774], ["Hf", 0.2362, 0.2086, 0.68], ["O", 0.3353, 0.1712, 0.6479], ["Hf", 0.725, 0.297, 0.8791], ["O", 0.1495, 0.0984, 0.8956], ["Hf", 0.6894, 0.9622, 0.6778], ["O", 0.2661, 0.6156, 0.71], ["O", 0.1232, 0.2959, 0.7055], ["O", 0.3381, 0.6798, 0.9627], ["O", 0.9022, 0.7397, 0.7594], ["O", 0.9544, 0.4445, 0.709], ["Hf", 0.5163, 0.3388, 0.9364], ["Hf", 0.9208, 0.0829, 0.798], ["Hf", 0.6916, 0.026, 0.9375], ["O", 0.7034, 0.1302, 0.7082], ["O", 0.391, 0.377, 0.9024], ["Hf", 0.6338, 0.5355, 0.6844], ["O", 0.9989, 0.5162, 0.9639], ["O", 0.2791, 0.961, 0.8364], ["O", 0.2042, 0.4526, 0.8312], ["O", 0.3376, 0.1733, 0.9599], ["O", 0.4271, 0.3514, 0.7002], ["Hf", 0.5916, 0.0362, 0.7487], ["O", 0.5267, 0.6741, 0.9059], ["O", 0.4936, 0.9595, 0.795], ["O", 0.696, 0.4415, 0.7667], ["O", 0.4875, 0.1516, 0.7522], ["O", 0.1418, 0.172, 0.7957], ["O", 0.6686, 0.349, 0.6515], ["O", 0.0259, 0.0044, 0.65], ["O", 0.8443, 0.6779, 0.7069], ["Tm", 0.3395, 0.1029, 0.8751], ["O", 0.1823, 0.857, 0.9618], ["Hf", 0.637, 0.4143, 0.8139], ["O", 0.5184, 0.5288, 0.8315], ["Hf", 0.3298, 0.8308, 0.9347], ["O", 0.1317, 0.3763, 0.901], ["O", 0.8202, 0.6843, 0.964], ["Hf", 0.0044, 0.8363, 0.6792], ["O", 0.6738, 0.8414, 0.9627], ["O", 0.1312, 0.784, 0.7086], ["O", 0.2732, 0.1706, 0.7475], ["O", 0.6508, 0.0897, 0.8633], ["O", 0.5215, 0.1938, 0.8195], ["Hf", 0.325, 0.8056, 0.8167], ["Hf", 0.3607, 0.4928, 0.7994], ["O", 0.5115, 0.5121, 0.6493], ["Tm", 0.3177, 0.5057, 0.9288], ["O", 0.2015, 0.6531, 0.9096], ["Hf", 0.0183, 0.4297, 0.8119], ["O", 0.6605, 0.3336, 0.9636], ["O", 0.9532, 0.7822, 0.908], ["O", 0.8278, 0.67, 0.6512], ["O", 0.3842, 0.8604, 0.7418], ["O", 0.7187, 0.9476, 0.8248], ["O", 0.385, 0.0229, 0.6984], ["O", 0.5343, 0.2192, 0.903], ["O", 0.6985, 0.7461, 0.8633], ["Hf", 0.3317, 0.8265, 0.6844], ["O", 0.6725, 0.5341, 0.9139], ["Hf", 0.3031, 0.1232, 0.8048], ["Tm", 0.9802, 0.3641, 0.933], ["O", 0.835, 0.9141, 0.696], ["O", 0.942, 0.0416, 0.7528], ["O", 0.5108, 0.9176, 0.9098]]}, "structure_after_r2scan": {"lattice_angstrom": [[9.228, 5.328, 0.0], [-9.228, 5.328, 0.0], [0.0, 0.0, 44.67]], "sites_fractional": [["Si", 0.998, 0.4946, 0.6146], ["Si", 0.1667, 0.8319, 0.6135], ["Si", 0.0044, 0.0, 0.6137], ["Si", 0.1706, 0.3322, 0.6134], ["Si", 0.3287, 0.663, 0.6145], ["Si", 0.3359, 0.1653, 0.6121], ["Si", 0.5026, 0.501, 0.6138], ["Si", 0.665, 0.8283, 0.6116], ["Si", 0.4988, 0.9933, 0.6143], ["Si", 0.666, 0.3346, 0.6145], ["Si", 0.8328, 0.6667, 0.6142], ["Si", 0.8326, 0.1659, 0.6135], ["C", 0.1634, 0.6631, 0.6001], ["C", 0.3343, 0.9971, 0.5996], ["C", 0.1684, 0.1665, 0.599], ["C", 0.3346, 0.5001, 0.6001], ["C", 0.4969, 0.828, 0.5992], ["C", 0.5018, 0.334, 0.5994], ["C", 0.6679, 0.6644, 0.5987], ["C", 0.8348, 1.0, 0.6], ["C", 0.6651, 0.1656, 0.6007], ["C", 0.8341, 0.4993, 0.6006], ["C", 0.0, 0.8317, 0.5997], ["C", 0.0013, 0.331, 0.6001], ["Si", 0.1657, 0.6658, 0.5575], ["Si", 0.3336, 0.9992, 0.5573], ["Si", 0.1667, 0.1667, 0.557], ["Si", 0.3339, 0.5004, 0.5575], ["Si", 0.4986, 0.8318, 0.5572], ["Si", 0.5008, 0.3338, 0.5572], ["Si", 0.6669, 0.6659, 0.5569], ["Si", 0.834, 0.0004, 0.5574], ["Si", 0.6659, 0.1664, 0.5577], ["Si", 0.8337, 0.5001, 0.5577], ["Si", 0.9998, 0.8328, 0.5573], ["Si", 0.0003, 0.3328, 0.5574], ["C", 0.1667, 0.5, 0.5431], ["C", 0.3333, 0.8333, 0.5431], ["C", 0.1667, 1.0, 0.5431], ["C", 0.3333, 0.3333, 0.5431], ["C", 0.5, 0.6667, 0.5431], ["C", 0.5, 0.1667, 0.5431], ["C", 0.6667, 0.5, 0.5431], ["C", 0.8333, 0.8333, 0.5431], ["C", 0.6667, 1.0, 0.5431], ["C", 0.8333, 0.3333, 0.5431], ["C", 0.0, 0.6667, 0.5431], ["C", 0.0, 0.1667, 0.5431], ["Si", 0.1667, 0.5, 0.5008], ["Si", 0.3333, 0.8333, 0.5008], ["Si", 0.1667, 1.0, 0.5008], ["Si", 0.3333, 0.3333, 0.5008], ["Si", 0.5, 0.6667, 0.5008], ["Si", 0.5, 0.1667, 0.5008], ["Si", 0.6667, 0.5, 0.5008], ["Si", 0.8333, 0.8333, 0.5008], ["Si", 0.6667, 1.0, 0.5008], ["Si", 0.8333, 0.3333, 0.5008], ["Si", 0.0, 0.6667, 0.5008], ["Si", 0.0, 0.1667, 0.5008], ["C", 0.1667, 0.6667, 0.4866], ["C", 0.3333, 0.0, 0.4866], ["C", 0.1667, 0.1667, 0.4866], ["C", 0.3333, 0.5, 0.4866], ["C", 0.5, 0.8333, 0.4866], ["C", 0.5, 0.3333, 0.4866], ["C", 0.6667, 0.6667, 0.4866], ["C", 0.8333, 0.0, 0.4866], ["C", 0.6667, 0.1667, 0.4866], ["C", 0.8333, 0.5, 0.4866], ["C", 0.0, 0.8333, 0.4866], ["C", 0.0, 0.3333, 0.4866], ["Si", 0.1667, 0.6667, 0.4444], ["Si", 0.3333, 0.0, 0.4444], ["Si", 0.1667, 0.1667, 0.4444], ["Si", 0.3333, 0.5, 0.4444], ["Si", 0.5, 0.8333, 0.4444], ["Si", 0.5, 0.3333, 0.4444], ["Si", 0.6667, 0.6667, 0.4444], ["Si", 0.8333, 0.0, 0.4444], ["Si", 0.6667, 0.1667, 0.4444], ["Si", 0.8333, 0.5, 0.4444], ["Si", 0.0, 0.8333, 0.4444], ["Si", 0.0, 0.3333, 0.4444], ["C", 1.0, 0.5, 0.4304], ["C", 0.1667, 0.8333, 0.4304], ["C", 0.0, 0.0, 0.4304], ["C", 0.1667, 0.3333, 0.4304], ["C", 0.3333, 0.6667, 0.4304], ["C", 0.3333, 0.1667, 0.4304], ["C", 0.5, 0.5, 0.4304], ["C", 0.6667, 0.8333, 0.4304], ["C", 0.5, 1.0, 0.4304], ["C", 0.6667, 0.3333, 0.4304], ["C", 0.8333, 0.6667, 0.4304], ["C", 0.8333, 0.1667, 0.4304], ["Si", 1.0, 0.5, 0.388], ["Si", 0.1667, 0.8333, 0.388], ["Si", 0.0, 0.0, 0.388], ["Si", 0.1667, 0.3333, 0.388], ["Si", 0.3333, 0.6667, 0.388], ["Si", 0.3333, 0.1667, 0.388], ["Si", 0.5, 0.5, 0.388], ["Si", 0.6667, 0.8333, 0.388], ["Si", 0.5, 1.0, 0.388], ["Si", 0.6667, 0.3333, 0.388], ["Si", 0.8333, 0.6667, 0.388], ["Si", 0.8333, 0.1667, 0.388], ["C", 0.1667, 0.6667, 0.3739], ["C", 0.3333, 0.0, 0.3739], ["C", 0.1667, 0.1667, 0.3739], ["C", 0.3333, 0.5, 0.3739], ["C", 0.5, 0.8333, 0.3739], ["C", 0.5, 0.3333, 0.3739], ["C", 0.6667, 0.6667, 0.3739], ["C", 0.8333, 0.0, 0.3739], ["C", 0.6667, 0.1667, 0.3739], ["C", 0.8333, 0.5, 0.3739], ["C", 0.0, 0.8333, 0.3739], ["C", 0.0, 0.3333, 0.3739], ["H", 0.1667, 0.6667, 0.3499], ["H", 0.3333, 0.0, 0.3499], ["H", 0.1667, 0.1667, 0.3499], ["H", 0.3333, 0.5, 0.3499], ["H", 0.5, 0.8333, 0.3499], ["H", 0.5, 0.3333, 0.3499], ["H", 0.6667, 0.6667, 0.3499], ["H", 0.8333, 0.0, 0.3499], ["H", 0.6667, 0.1667, 0.3499], ["H", 0.8333, 0.5, 0.3499], ["H", 0.0, 0.8333, 0.3499], ["H", 0.0, 0.3333, 0.3499], ["Si", 0.9982, 0.5044, 0.9996], ["Si", 0.1672, 0.8361, 0.9998], ["Si", 0.9988, 0.9997, 0.9989], ["Si", 0.1636, 0.3382, 0.9985], ["Si", 0.3338, 0.6684, 0.0002], ["Si", 0.332, 0.1675, 0.9978], ["Si", 0.4963, 0.4985, 0.9992], ["Si", 0.6668, 0.8325, 0.0006], ["Si", 0.5012, 0.0006, 0.0009], ["Si", 0.6667, 0.3345, 1.0], ["Si", 0.8304, 0.6674, 0.0003], ["Si", 0.8366, 0.1697, 0.0021], ["C", 0.1678, 0.6701, 0.0136], ["C", 0.3341, 0.0027, 0.0132], ["C", 0.1658, 0.169, 0.012], ["C", 0.3323, 0.5012, 0.0135], ["C", 0.5007, 0.834, 0.0143], ["C", 0.4977, 0.3328, 0.0133], ["C", 0.6628, 0.6651, 0.014], ["C", 0.8338, 0.9997, 0.0142], ["C", 0.667, 0.1677, 0.0142], ["C", 0.8312, 0.5015, 0.0141], ["C", 0.0003, 0.8343, 0.0136], ["C", 0.0003, 0.3374, 0.0146], ["Si", 0.1668, 0.6673, 0.0561], ["Si", 0.3334, 0.0008, 0.056], ["Si", 0.1666, 0.1672, 0.0554], ["Si", 0.3331, 0.5001, 0.056], ["Si", 0.5001, 0.8331, 0.0565], ["Si", 0.4992, 0.3331, 0.0559], ["Si", 0.6654, 0.6659, 0.0563], ["Si", 0.8337, 0.9996, 0.0564], ["Si", 0.6665, 0.1669, 0.0565], ["Si", 0.8328, 0.5001, 0.0562], ["Si", 0.0003, 0.8334, 0.0561], ["Si", 0.0004, 0.3343, 0.0564], ["C", 0.1667, 0.5, 0.0703], ["C", 0.3333, 0.8333, 0.0703], ["C", 0.1667, 1.0, 0.0703], ["C", 0.3333, 0.3333, 0.0703], ["C", 0.5, 0.6667, 0.0703], ["C", 0.5, 0.1667, 0.0703], ["C", 0.6667, 0.5, 0.0703], ["C", 0.8333, 0.8333, 0.0703], ["C", 0.6667, 1.0, 0.0703], ["C", 0.8333, 0.3333, 0.0703], ["C", 0.0, 0.6667, 0.0703], ["C", 0.0, 0.1667, 0.0703], ["Si", 0.1667, 0.5, 0.1127], ["Si", 0.3333, 0.8333, 0.1127], ["Si", 0.1667, 1.0, 0.1127], ["Si", 0.3333, 0.3333, 0.1127], ["Si", 0.5, 0.6667, 0.1127], ["Si", 0.5, 0.1667, 0.1127], ["Si", 0.6667, 0.5, 0.1127], ["Si", 0.8333, 0.8333, 0.1127], ["Si", 0.6667, 1.0, 0.1127], ["Si", 0.8333, 0.3333, 0.1127], ["Si", 0.0, 0.6667, 0.1127], ["Si", 0.0, 0.1667, 0.1127], ["C", 0.1667, 0.6667, 0.1269], ["C", 0.3333, 0.0, 0.1269], ["C", 0.1667, 0.1667, 0.1269], ["C", 0.3333, 0.5, 0.1269], ["C", 0.5, 0.8333, 0.1269], ["C", 0.5, 0.3333, 0.1269], ["C", 0.6667, 0.6667, 0.1269], ["C", 0.8333, 0.0, 0.1269], ["C", 0.6667, 0.1667, 0.1269], ["C", 0.8333, 0.5, 0.1269], ["C", 0.0, 0.8333, 0.1269], ["C", 0.0, 0.3333, 0.1269], ["Si", 0.1667, 0.6667, 0.1691], ["Si", 0.3333, 0.0, 0.1691], ["Si", 0.1667, 0.1667, 0.1691], ["Si", 0.3333, 0.5, 0.1691], ["Si", 0.5, 0.8333, 0.1691], ["Si", 0.5, 0.3333, 0.1691], ["Si", 0.6667, 0.6667, 0.1691], ["Si", 0.8333, 0.0, 0.1691], ["Si", 0.6667, 0.1667, 0.1691], ["Si", 0.8333, 0.5, 0.1691], ["Si", 0.0, 0.8333, 0.1691], ["Si", 0.0, 0.3333, 0.1691], ["C", 1.0, 0.5, 0.1831], ["C", 0.1667, 0.8333, 0.1831], ["C", 0.0, 0.0, 0.1831], ["C", 0.1667, 0.3333, 0.1831], ["C", 0.3333, 0.6667, 0.1831], ["C", 0.3333, 0.1667, 0.1831], ["C", 0.5, 0.5, 0.1831], ["C", 0.6667, 0.8333, 0.1831], ["C", 0.5, 1.0, 0.1831], ["C", 0.6667, 0.3333, 0.1831], ["C", 0.8333, 0.6667, 0.1831], ["C", 0.8333, 0.1667, 0.1831], ["Si", 1.0, 0.5, 0.2255], ["Si", 0.1667, 0.8333, 0.2255], ["Si", 0.0, 0.0, 0.2255], ["Si", 0.1667, 0.3333, 0.2255], ["Si", 0.3333, 0.6667, 0.2255], ["Si", 0.3333, 0.1667, 0.2255], ["Si", 0.5, 0.5, 0.2255], ["Si", 0.6667, 0.8333, 0.2255], ["Si", 0.5, 1.0, 0.2255], ["Si", 0.6667, 0.3333, 0.2255], ["Si", 0.8333, 0.6667, 0.2255], ["Si", 0.8333, 0.1667, 0.2255], ["C", 0.1667, 0.6667, 0.2396], ["C", 0.3333, 0.0, 0.2396], ["C", 0.1667, 0.1667, 0.2396], ["C", 0.3333, 0.5, 0.2396], ["C", 0.5, 0.8333, 0.2396], ["C", 0.5, 0.3333, 0.2396], ["C", 0.6667, 0.6667, 0.2396], ["C", 0.8333, 0.0, 0.2396], ["C", 0.6667, 0.1667, 0.2396], ["C", 0.8333, 0.5, 0.2396], ["C", 0.0, 0.8333, 0.2396], ["C", 0.0, 0.3333, 0.2396], ["H", 0.1667, 0.6667, 0.2635], ["H", 0.3333, 0.0, 0.2635], ["H", 0.1667, 0.1667, 0.2635], ["H", 0.3333, 0.5, 0.2635], ["H", 0.5, 0.8333, 0.2635], ["H", 0.5, 0.3333, 0.2635], ["H", 0.6667, 0.6667, 0.2635], ["H", 0.8333, 0.0, 0.2635], ["H", 0.6667, 0.1667, 0.2635], ["H", 0.8333, 0.5, 0.2635], ["H", 0.0, 0.8333, 0.2635], ["H", 0.0, 0.3333, 0.2635], ["Hf", 0.6372, 0.0907, 0.8164], ["O", 0.6463, 0.8616, 0.7517], ["O", 0.4245, 0.7537, 0.8529], ["O", 0.1824, 0.3371, 0.6509], ["O", 0.7748, 0.1961, 0.9126], ["O", 0.5494, 0.64, 0.7841], ["Hf", 0.1518, 0.4762, 0.6827], ["Hf", 0.1328, 0.2393, 0.7492], ["Hf", 0.8848, 0.5473, 0.7418], ["O", 0.6009, 0.6299, 0.7201], ["O", 0.7898, 0.3313, 0.8254], ["O", 0.451, 0.3344, 0.7891], ["O", 0.4979, 0.9709, 0.6506], ["O", 0.3209, 0.4411, 0.7551], ["O", 0.5485, 0.8663, 0.7009], ["O", 0.9988, 0.9912, 0.9619], ["Hf", 0.0541, 0.6663, 0.8875], ["O", 0.308, 0.6323, 0.7893], ["O", 0.6655, 0.8246, 0.6477], ["O", 0.4848, 0.4867, 0.9619], ["O", 0.1663, 0.8306, 0.6506], ["O", 0.9904, 0.4697, 0.6521], ["O", 0.303, 0.6539, 0.6516], ["O", 0.9169, 0.8915, 0.8085], ["O", 0.9094, 0.4639, 0.8925], ["O", 0.0023, 0.5736, 0.7818], ["O", 0.8023, 0.6204, 0.8173], ["O", 0.1839, 0.9158, 0.7777], ["Hf", 0.6129, 0.8681, 0.8753], ["O", 0.1517, 0.0267, 0.702], ["O", 0.236, 0.8974, 0.9036], ["Hf", 0.8025, 0.3228, 0.682], ["O", 0.0821, 0.6465, 0.8405], ["Tm", 0.1282, 0.2503, 0.8649], ["O", 0.657, 0.4206, 0.8611], ["Hf", 0.2679, 0.9677, 0.7344], ["Hf", 0.7435, 0.73, 0.9299], ["O", 0.7005, 0.4004, 0.7113], ["Hf", 0.4346, 0.6768, 0.7466], ["O", 0.1587, 0.3559, 0.9622], ["Hf", 0.1075, 0.9606, 0.9292], ["O", 0.7726, 0.9284, 0.9095], ["O", 0.2859, 0.2113, 0.8419], ["Hf", 0.5075, 0.3214, 0.7442], ["O", 0.8239, 0.1685, 0.6513], ["Hf", 0.0094, 0.76, 0.8022], ["O", 0.7417, 0.1123, 0.7776], ["O", 0.5045, 0.9884, 0.9636], ["O", 0.8413, 0.1685, 0.9655], ["Hf", 0.6967, 0.7375, 0.8175], ["O", 0.0225, 0.3117, 0.7763], ["O", 0.946, 0.2078, 0.8328], ["Hf", 0.7985, 0.8169, 0.7363], ["Hf", 0.5545, 0.5229, 0.8779], ["Hf", 0.2502, 0.2178, 0.6803], ["O", 0.3386, 0.169, 0.6482], ["Hf", 0.7173, 0.2804, 0.8786], ["O", 0.1518, 0.0904, 0.8951], ["Hf", 0.7263, 0.9766, 0.6771], ["O", 0.2995, 0.6228, 0.7083], ["O", 0.1359, 0.3012, 0.7056], ["O", 0.3397, 0.6769, 0.9629], ["O", 0.9021, 0.7322, 0.7613], ["O", 0.9736, 0.4556, 0.7093], ["Hf", 0.512, 0.3304, 0.9361], ["Hf", 0.9098, 0.0769, 0.7967], ["Hf", 0.6885, 0.017, 0.9381], ["O", 0.7385, 0.1439, 0.707], ["O", 0.3893, 0.3738, 0.9021], ["Hf", 0.6423, 0.5343, 0.6849], ["O", 0.9959, 0.5121, 0.964], ["O", 0.2286, 0.9277, 0.8333], ["O", 0.1964, 0.4415, 0.8318], ["O", 0.3345, 0.1677, 0.96], ["O", 0.4411, 0.3476, 0.7012], ["Hf", 0.5907, 0.0197, 0.7404], ["O", 0.5318, 0.6684, 0.9067], ["O", 0.4548, 0.9337, 0.8021], ["O", 0.7064, 0.4312, 0.7678], ["O", 0.4966, 0.1365, 0.757], ["O", 0.1514, 0.1836, 0.7943], ["O", 0.6766, 0.3509, 0.6518], ["O", 0.0221, 0.0019, 0.6501], ["O", 0.8607, 0.6768, 0.7077], ["Tm", 0.3317, 0.0854, 0.8718], ["O", 0.1823, 0.8533, 0.9621], ["Hf", 0.6414, 0.4063, 0.8151], ["O", 0.5165, 0.5142, 0.8321], ["Hf", 0.3294, 0.8261, 0.9352], ["O", 0.1265, 0.365, 0.9016], ["O", 0.8198, 0.6778, 0.9645], ["Hf", 0.0142, 0.8383, 0.6788], ["O", 0.6734, 0.8371, 0.9632], ["O", 0.1562, 0.7924, 0.7067], ["O", 0.2842, 0.1684, 0.7473], ["O", 0.6453, 0.0747, 0.862], ["O", 0.5054, 0.1814, 0.8254], ["Hf", 0.3063, 0.7639, 0.8218], ["Hf", 0.3519, 0.4628, 0.8013], ["O", 0.5145, 0.5081, 0.6503], ["Tm", 0.3147, 0.5015, 0.9288], ["O", 0.1961, 0.6411, 0.9117], ["Hf", 0.0102, 0.4153, 0.812], ["O", 0.6565, 0.3281, 0.9634], ["O", 0.9509, 0.7751, 0.9092], ["O", 0.8324, 0.6726, 0.6515], ["O", 0.3856, 0.8432, 0.7453], ["O", 0.7083, 0.9344, 0.8231], ["O", 0.4283, 0.0294, 0.7047], ["O", 0.5261, 0.2104, 0.9013], ["O", 0.6968, 0.7377, 0.8624], ["Hf", 0.356, 0.834, 0.6837], ["O", 0.6715, 0.5254, 0.9147], ["Hf", 0.2993, 0.1136, 0.8028], ["Tm", 0.9738, 0.3574, 0.9332], ["O", 0.8511, 0.9113, 0.6969], ["O", 0.9461, 0.0338, 0.7526], ["O", 0.5098, 0.908, 0.9102]]}, "definitions": "The barrier for holes is the channel's valence edge less the insulator's, and that for electrons is the insulator's conduction edge less the channel's. By our own rule, the glass's valence edge passes over one filled level for every 20 anions, which in oxides usually puts it 0.2 to 0.7 eV under the highest, and with nitrogen can put it further. Its conduction edge passes over up to as many empty levels that are spread over fewer than ten atoms.", "run_times": ["r²SCAN and HSE06 on the channel's crystal in our DFT code (8 atoms): 8 s on 16 vCPUs (Intel Xeon).", "melt, quench and vibrations of the glass with PET-MAD, 6 runs (106 atoms): 1,986 to 2,251 s each on 4 vCPUs (AMD EPYC).", "r²SCAN relaxation of the glass in our DFT code, 6 runs (106 atoms): 213 to 810 s each on 16 vCPUs (AMD EPYC, Intel Xeon).", "levels of the glass in our DFT code, once with HSE06 and twice with dielectric-dependent PBE0, 6 runs (106 atoms): 457 to 835 s each on 16 vCPUs (AMD EPYC, Intel Xeon).", "melt and quench of the insulator on the channel with PET-MAD, 10 runs (286 atoms): 1,159 to 1,837 s each on 16 vCPUs (AMD EPYC).", "r²SCAN relaxation of the stack in our DFT code, 10 runs (382 atoms): 309 to 1,079 s each on 16 vCPUs (AMD EPYC, Intel Xeon)."]}